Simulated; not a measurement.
{"step": "CHCHCHCHC* + O* → CCHCHCHC* + OH*", "face": "Co(0001)", "about": "Part of a network of reactions for the thermal atomic layer deposition of Co on itself. The slab was cut from the crystal at rev-vdW-DF2's lattice (a = 2.478, c = 4.003 Å), and is 6.0 Å thick, with its lowest 50% of atoms held. It's a magnet in rev-vdW-DF2, with up to 1.7 μB on an atom, and the learned potentials that proposed its structures take no spin. In rev-vdW-DF2's tests of this slab with Cl, CO and an adatom, a finer k-mesh than the energies' moved an energy of adsorption by up to 0.02 eV (1.2%), a wider cell (where the site was the same) by 0.01 eV (0.7%), and more held layers by 0.02 eV (0.9%), where the percentages are of those energies' mean size. r²SCAN+rVV10 makes the clean slab a stronger magnet than rev-vdW-DF2 does (1.80 μB an atom against 1.67), and can stand apart on it: counted from CH₄ and H₂, it puts a C atom 0.67 eV higher, against at most 0.13 on the pure metals without spin.", "method": "Plane-wave PAW DFT in our DFT code. rev-vdW-DF2 made the structures and vibrations, from starts that learned potentials proposed, and r²SCAN+rVV10, optB88-vdW and RPBE are single points on those structures. optB88-vdW is close kin to rev-vdW-DF2, so their agreement shows little, and RPBE has no dispersion, so it binds large fragments too weakly. A star marks what is adsorbed. Each fragment is alone in its cell on a clean face, where a film that grows is crowded and rough. Energies are electronic, with no zero-point energy unless they say so. The slab is Co64, with its lowest 32 atoms held, in a cell of 0.85 nm² by 22.5 Å, with a dipole correction. Its k-mesh is 2×2 shifted for structures and 3×3 shifted for energies, which are extrapolated from a Gaussian smearing of 0.2 eV. Each energy had a search for lower electronic states. rev-vdW-DF2's also tested for a magnet, and the other methods have spin only where it found one. Wavenumbers are with the slab held still, so by the reduced mass the stretch of a bond to one of its atoms is too low, by up to about half where that atom is much the lighter. Reactants and products are each at their lowest found, and apart, from runs that aren't among those timed here. Atoms count as bonded within 1.22 times the sum of their covalent radii plus 0.1 Å, and hollows of different stacking aren't told apart.", "search": "The learned potential PET-MAD began 18 scans and 40 guesses with the bonds half made, and refined the lowest, which it also tried at 24 other places. Another learned potential climbed from 32 copies of the lowest tops. DFT tried 4 of the lowest paths, and a lower one may exist. Moves between sites and conformers are taken to be faster than the step. One calculator jumped between all these structures, which is the likely cause of any warning on its trajectory's energy.", "known_errors": ["Against 15 barriers of small molecules on Ru, Rh, Ir and NiAl, derived from measurements (three are those of functionals that match molecular beams, one of them RPBE), the mean absolute error was 0.41 eV (46% of the mean size) in rev-vdW-DF2, 0.50 (55%) in r²SCAN+rVV10, 0.35 (39%) in optB88-vdW and 0.16 (18%) in RPBE. On average rev-vdW-DF2 put the 7 from the gas 0.56 eV (77%) too low, the 5 splittings on the surface 0.29 eV (31%) too low and the 3 recombinations 0.28 eV (22%) too high. In rev-vdW-DF2, 29 differences between them of over 0.2 eV (0.87 on average) were 58% off, and 86% had the right sign. So rev-vdW-DF2 missed our pass mark (0.2 eV and 25%, with differences under 50% off and 85% right in sign). RPBE met it. Trends between faces are barely tested. No measured case had a halogen, a precursor or a large ligand, or was on Mo or a silicide.", "A random 162 steps were searched again on PET-MAD alone, about three times as hard and from another seed. In rev-vdW-DF2 its top was over 0.1 eV lower (about 14% of a typical barrier) in 24, and that much higher in 11. Only 10 of the lower ones were converged saddles that lead to the products, and those were at most 0.5 eV lower.", "As a test of the program alone, VASP made r²SCAN+rVV10 single points on the same structures for 1099 steps of smaller fragments without spin. Its barriers differed from our DFT code's by a mean 0.004 eV (0.6% of their mean size), and by at most 0.03."], "outcome": "The top is a saddle that was converged on DFT's forces, with a negative curvature along its mode. DFT relaxations from its two sides gave the structures before and after it. Those could stop at 0.05 eV/Å, so either may be a shelf and no true minimum.", "top_above_the_reactants_eV": {"rev-vdW-DF2": 1.06, "r²SCAN+rVV10": 1.02, "optB88-vdW": 1.09, "RPBE": 1.02, "range": "0.07 eV, 7% of their mean size (0.07 eV without RPBE)"}, "reaction_energy_eV": {"rev-vdW-DF2": -0.02, "r²SCAN+rVV10": -0.18, "optB88-vdW": -0.12, "RPBE": -0.36, "range": "0.34 eV, 200% of their mean size (0.16 eV without RPBE)", "signs": "too near zero to tell"}, "rates": {"about": "By transition-state theory, at kT/h over the highest in free energy of the top and the two sides, with no tunnelling, diffusion or count of equivalent paths. Where two fragments meet, a constant is per site, and is to be multiplied by both coverages. The adsorbate's atoms vibrate harmonically on a rigid slab, with imaginary modes and those under 50 cm⁻¹ raised to that, which understates the entropy of what is loosely bound.", "°C": [200, 300, 400], "forward": {"rev-vdW-DF2_zero_point_change_to_the_top_eV": -0.12, "rev-vdW-DF2_prefactor_over_the_top_at_300_°C_per_s": "1.4e+13", "log10_rate_constant_per_s": {"rev-vdW-DF2": [3.0, 4.8, 6.1], "r²SCAN+rVV10": [3.5, 5.2, 6.5], "optB88-vdW": [2.8, 4.7, 6.0], "RPBE": [3.5, 5.2, 6.5], "range": [0.7, 0.5, 0.5], "range_without_RPBE": [0.7, 0.5, 0.5]}}, "backward": {"rev-vdW-DF2_zero_point_change_to_the_top_eV": -0.13, "rev-vdW-DF2_prefactor_over_the_top_at_300_°C_per_s": "3.6e+12", "log10_rate_constant_per_s": {"rev-vdW-DF2": [2.4, 4.1, 5.4], "r²SCAN+rVV10": [1.1, 3.1, 4.5], "optB88-vdW": [1.1, 3.1, 4.5], "RPBE": [-0.8, 1.5, 3.2], "range": [3.2, 2.6, 2.2], "range_without_RPBE": [1.3, 1.0, 0.9]}}}, "in_rev-vdW-DF2": {"apart": {"CHCHCHCHC*": "C to 3 Co (×2); C to 1 Co (×2); H to 1 Co", "O*": "O to 3 Co", "CCHCHCHC*": "C to 3 Co (×2)", "OH*": "O to 3 Co"}, "along_the_path": {"before": {"eV_against_the_top_on_the_structures_mesh": -0.7, "parting_C8–H9_Å": 1.11, "forming_H9–O10_Å": 2.21, "bonded": "C to 3 Co (×2); C to 1 Co (×3); O to 3 Co"}, "top": {"eV_against_the_top_on_the_structures_mesh": 0.0, "parting_C8–H9_Å": 1.41, "forming_H9–O10_Å": 1.3, "bonded": "C to 3 Co (×2); C to 1 Co (×2); H to 1 Co; O to 3 Co"}, "after": {"eV_against_the_top_on_the_structures_mesh": -0.9, "parting_C8–H9_Å": 3.83, "forming_H9–O10_Å": 0.97, "bonded": "C to 3 Co (×2); O to 3 Co"}}, "at_the_top": {"bonds_to_the_slab_Å": {"C1–Co(s)": [1.83, 1.85, 1.93], "C2–Co(s)": [2.24], "C6–Co(s)": [2.25], "C8–Co(s)": [1.88, 1.95, 1.98], "H9–Co(s)": [1.79], "O10–Co(s)": [1.89, 1.9, 2.17]}, "own_bonds_Å": {"C1–C2": 1.42, "C2–C4": 1.41, "C4–C6": 1.41, "C6–C8": 1.42}, "bader_charge_e": -1.69, "bader_charges_e": {"C1": -0.5, "C2": -0.07, "C4": -0.02, "C6": -0.08, "C8": -0.57, "O10": -0.98}, "work_function_eV": {"clean": 5.21, "with_it": 4.58}, "d_band_centre_of_the_bonded_atoms_when_clean_eV": -1.39, "moment_of_the_cell_μB": {"clean": 106.89, "with_it": 104.16}, "largest_move_of_a_slab_atom_Å": 0.16, "wavenumbers_cm-1": "1509i 87 169 228 238 308 363 390 406 468 485 508 537 612 734 812 815 860 902 997 1111 1170 1189 1300 1383 1411 1424 3044 3050 3076", "structure_Å": "C1 0.00 0.00 1.23; C2 0.03 1.01 2.22; H3 -0.89 1.33 2.72; C4 1.25 1.55 2.68; H5 1.23 2.35 3.42; C6 2.51 1.04 2.28; H7 3.40 1.38 2.81; C8 2.61 -0.03 1.35; H9 3.35 -1.19 1.65; O10 3.80 -2.37 1.35; Co(s) -1.17 -0.74 0.04; Co(s) 0.08 1.52 0.04; Co(s) 1.33 -0.70 0.15; Co(s) 2.63 1.50 0.08; Co(s) 3.88 -0.66 0.02; Co(s) 5.11 -2.86 0.08; Co(s) 2.54 -2.91 0.05"}}, "doubts": ["Some of these results are doubtful; see the notes after them."], "notes_on_the_results": {"doubts": ["The top changes the cell's moment by -2.7 μB in rev-vdW-DF2, but by -0.7 in r²SCAN+rVV10, so their magnetic states may differ.", "The top had the program's warning on its electronic state: unconfirmed state."]}, "run_times": ["a search for a fragment's poses with the learned potential PET-MAD (73 atoms): 554 s on 16 vCPUs (AMD EPYC).", "a search for a step's saddles with the learned potential PET-MAD (74 atoms): 2,666 s on 16 vCPUs (Intel Xeon).", "rev-vdW-DF2 search for a saddle and its ends in our DFT code, with the learned potential PET-MAD choosing the steps, 2 runs (74 atoms): 562 to 3,562 s each on 16 vCPUs (AMD EPYC, Intel Xeon).", "rev-vdW-DF2 relaxation of a slab in our DFT code (64 atoms): 82 s on 16 vCPUs (Intel Xeon).", "rev-vdW-DF2 single point on a slab in our DFT code, with a search for lower electronic states, 3 runs (64 to 74 atoms): 138 to 294 s each on 16 vCPUs (AMD EPYC, Intel Xeon).", "r²SCAN+rVV10 single point on a slab in our DFT code, with a search for lower electronic states, 2 runs (64 to 74 atoms): 241 to 808 s each on 16 vCPUs (AMD EPYC).", "optB88-vdW single point on a slab in our DFT code, with a search for lower electronic states, 2 runs (64 to 74 atoms): 194 to 277 s each on 16 vCPUs (AMD EPYC, Intel Xeon).", "RPBE single point on a slab in our DFT code, with a search for lower electronic states, 2 runs (64 to 74 atoms): 124 to 136 s each on 16 vCPUs (AMD EPYC).", "searches for saddles and their ends with a learned potential, and not DFT (74 atoms): 13 s on one shared H100.", "rev-vdW-DF2 force constants of an adsorbate by finite differences in our DFT code, 2 runs (74 atoms): 502 to 1,445 s each on 16 vCPUs (AMD EPYC, Intel Xeon)."]}